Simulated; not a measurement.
{"what": "The passage of one Y atom through monolayer 1H-MoS₂ with a 21.8° tilt boundary of pentagons and heptagons, with Mo–Mo bonds.", "series": ["Metals through monolayer 1H-MoS₂ with a 21.8° tilt boundary of pentagons and heptagons, with Mo–Mo bonds (the metal changes)", "Y through openings in monolayer 1H-MoS₂ (the opening changes)"], "method": "Plane-wave PAW DFT in our DFT code, with a smooth cutoff about 450 eV, Gaussian smearing of 0.01 eV, a dipole correction and a search for lower electronic states at each minimum and top. Structures, and every value that names no other method, are from r²SCAN+rVV10 on Γ alone, at its own lattice constant. The values of HSE06+rVV10, rev-vdW-DF2, RPBE are single points at those structures, and not their own minima or saddles. HSE06's rVV10 has our DFT code's own fitted damping. RPBE has no dispersion. Each value under energies includes the change that r²SCAN+rVV10 gave on a Γ-centred 3×3 k-mesh. The periodic cell is neutral, with one guest, and the sheet free-standing, with no substrate, metal film or field. Energies are static, with no zero-point or thermal terms, and with collinear spin and no spin–orbit coupling.", "search": "The learned potential PET-MAD-S 1.6 proposed the structures: it dropped the atom on up to ten spots of each face (or of one, where they're alike) and put it at 16 random places in the sheet, all within 2.6 Å of the defect's middle, and relaxed 9 ways through, of which 1 had its minima relaxed in DFT. The minima and tops given here were then relaxed in r²SCAN+rVV10, with every atom free and the cell fixed, the tops by a climbing elastic band. The atom was also dropped into the widest channel in r²SCAN+rVV10 itself. The path is the lowest over all those hops, which may be joined through copies by symmetry. Hops that looked far lower than the highest weren't climbed. No path was tried on which the atom stays behind in place of one of the sheet's, so a lower route may exist.", "lab_check": "The barriers are unchecked, as we found no measured one for a metal's passage through a known opening. Against related measurements, mostly on supported sheets or bulk crystals, r²SCAN+rVV10 missed two of our marks. Taking a top under the free atom's energy plus 0.3 eV as passable, it gave 4 of 5 reported outcomes (3 of them inferred with DFT's help), but not the only one that was blocked, Au at bilayer silica. For K on graphene it gave a binding 46% (0.46 eV) stronger, and a height just over 7% lower, than those on graphite, against marks of 25% and 7%. It met our marks on 6 bond lengths in graphene's holes (1.2% off on average; 4 are EXAFS fits of N-doped carbon powders) and on adatoms' sites and magnetism (5 of 6 right, but not Co's site).", "known_errors": "The search can miss a lower path or minimum. A second one, with other random starts and twice the effort, moved 5 of 58 random cases' barriers by over 0.1 eV: one down by 0.4 eV (53%), and four up by 8 to 14%. Another learned potential led DFT to a barrier over 0.1 eV lower in 2 of 27 (by 4 to 5%), and to such a deeper minimum in 1 of 28 (by 7% of its binding). Cells about twice as large moved 10 barriers by 0.05 eV on average (1.5% of their mean, but 45% of the smallest), and their binding energies by up to 7%, though the cases that depend most on the k-mesh weren't among them. In 4 cases VASP, on the same structures, differed by up to 0.02 eV in the barrier (at most 8%) and up to 0.13 eV in the binding energy (29% of that one).", "definitions": "A minimum counts if the guest has pulled none of the sheet's atoms from its place and lies within 3.4 Å of the defect's axis, or else only where no other was found. A landing is the lowest such one that an atom dropped from that side relaxed into, which can lie within the sheet, or at which the proposed paths stopped at over 2.1 Å from the middle on that side, if the way from there has the same top. A barrier is the path's top over that landing, so it leaves out the energy to get away again afterwards. The binding energy is the free atom's and the empty sheet's, less that of the deepest minimum that counts, which needn't lie on the path. A height is over the sheet's middle plane, as that lies about the atom. The solid metal is hcp Y.", "empty_sheet": {"cell": "Mo40S80", "unstrained_lattice_constant_A": 3.172, "faces_are_alike": true, "widest_straight_channel_radius_to_the_nuclei_A": 2.07, "cell_moment_muB": {"r²SCAN+rVV10": 0.0, "HSE06+rVV10": 0.0, "rev-vdW-DF2": 0.0, "RPBE": 0.0}, "highest_filled_and_lowest_empty_level_from_the_upper_vacuum_eV": {"r²SCAN+rVV10": [-5.43, -5.31], "HSE06+rVV10": [-5.77, -5.17]}, "about": "The cell holds two opposed boundaries, 10.5 Å apart, and its sides were relaxed before the guest came. The second has the other element's like bonds, and the levels can be its."}, "free_atom_moment_muB": {"r²SCAN+rVV10": 1.0, "HSE06+rVV10": 1.0, "rev-vdW-DF2": 1.0, "RPBE": 1.0}, "energies": {"barrier_from_above_eV": {"r²SCAN+rVV10": 4.26, "HSE06+rVV10": 3.97, "rev-vdW-DF2": 4.11, "RPBE": 4.32}, "binding_energy_eV": {"r²SCAN+rVV10": 6.63, "HSE06+rVV10": 7.09, "rev-vdW-DF2": 6.25, "RPBE": 5.44}, "top_over_the_free_atom_eV": {"r²SCAN+rVV10": -2.37, "HSE06+rVV10": -3.12, "rev-vdW-DF2": -2.14, "RPBE": -1.11}, "deepest_minimum_over_the_solid_metal_eV": {"r²SCAN+rVV10": -2.3}, "top_over_the_solid_metal_eV": {"r²SCAN+rVV10": 1.96}, "deepest_minimum_over_an_adatom_on_the_perfect_sheet_eV": {"r²SCAN+rVV10": -3.99, "HSE06+rVV10": -4.5, "rev-vdW-DF2": -3.71, "RPBE": -3.64}, "top_over_an_adatom_on_the_perfect_sheet_eV": {"r²SCAN+rVV10": 0.27, "HSE06+rVV10": -0.53, "rev-vdW-DF2": 0.39, "RPBE": 0.68}}, "agreement": {"barrier_from_above": "The 4 functionals span 0.35 eV (8% of r²SCAN+rVV10's value), and agree on the sign.", "binding_energy": "The 4 functionals span 1.65 eV (25% of r²SCAN+rVV10's value), and agree on the sign.", "top_over_the_free_atom": "The 4 functionals span 2.01 eV (85% of r²SCAN+rVV10's value), and agree on the sign."}, "rates": {"about": "log₁₀ of the passages a second of an atom at the upper landing, by Arrhenius's law with an assumed, and not calculated, attempt frequency of 10¹³ per second. It leaves out getting away on the far side, and the atom's leaving by easier ways.", "at_100_C": {"r²SCAN+rVV10": -44.5, "HSE06+rVV10": -40.6, "rev-vdW-DF2": -42.5, "RPBE": -45.3, "spread_in_decades": 4.7}, "at_400_C": {"r²SCAN+rVV10": -18.9, "HSE06+rVV10": -16.7, "rev-vdW-DF2": -17.8, "RPBE": -19.3, "spread_in_decades": 2.6}}, "landing_from_above": {"height_A": 2.43, "nearest_neighbours_A": {"S": [2.61, 2.62, 2.62], "Mo": [2.99, 2.99]}, "guest_hirshfeld_moment_muB": 0.0, "guest_bader_charge_e": 1.8, "largest_move_of_a_sheet_atom_A": 0.19, "cell_moment_muB": {"r²SCAN+rVV10": 1.0, "HSE06+rVV10": 1.0, "rev-vdW-DF2": 1.0, "RPBE": 1.0}, "highest_filled_and_lowest_empty_level_from_the_upper_vacuum_eV": {"r²SCAN+rVV10": [-5.05, -4.79], "HSE06+rVV10": [-5.38, -4.65]}}, "top_of_the_path": {"height_A": 0.68, "nearest_neighbours_A": {"S": [2.53, 2.62, 2.62, 2.8, 3.12, 3.12], "Mo": [2.63, 2.63, 2.75, 2.75]}, "guest_hirshfeld_moment_muB": 0.0, "guest_bader_charge_e": 1.53, "largest_move_of_a_sheet_atom_A": 0.51, "cell_moment_muB": {"r²SCAN+rVV10": 1.0, "HSE06+rVV10": 1.0, "rev-vdW-DF2": 1.0, "RPBE": 1.0}, "highest_filled_and_lowest_empty_level_from_the_upper_vacuum_eV": {"r²SCAN+rVV10": [-5.54, -5.25], "HSE06+rVV10": [-5.9, -5.12]}, "energy_of_bending_the_sheet_alone_eV": 3.64}, "path": {"about": "From above to below, in r²SCAN+rVV10, without the finer mesh. Energies count from the landing from above, and the images' include the smearing's entropy.", "steps": [{"minimum_eV": 0.0, "height_A": 2.43, "nearest_neighbours_A": {"S": [2.61, 2.62, 2.62], "Mo": [2.99, 2.99]}}, {"hop": "a copy of another by symmetry", "top_eV": 4.25, "images_height_A": [2.43, 2.31, 1.94, 1.3, 0.68, 0.12, -0.0], "images_eV": [0.0, 0.2, 1.24, 3.41, 4.25, 4.0, 3.91], "images_cell_moment_muB": [1.0, 1.0, 1.0, 1.0, 1.0, 1.0, 1.0]}, {"minimum_eV": 3.91, "height_A": 0.0, "nearest_neighbours_A": {"Mo": [2.48, 2.48, 2.65, 2.65], "S": [2.67, 2.68, 2.76, 2.76, 2.76, 2.76]}}, {"hop": "climbed", "top_eV": 4.25, "images_height_A": [0.0, -0.12, -0.68, -1.3, -1.94, -2.31, -2.43], "images_eV": [3.91, 4.0, 4.25, 3.41, 1.24, 0.2, 0.0], "images_cell_moment_muB": [1.0, 1.0, 1.0, 1.0, 1.0, 1.0, 1.0]}, {"minimum_eV": 0.0, "height_A": -2.43, "nearest_neighbours_A": {"S": [2.61, 2.62, 2.62], "Mo": [2.99, 2.99]}}], "crosses_this_far_from_the_axis_A": 0.2, "higher_paths_tops_eV": [4.29]}, "structures": {"about": "Cartesian positions in Å, from r²SCAN+rVV10, of the guest and of 24 of the sheet's atoms about its way.", "cell": [[16.932, 0.0, 0.0], [0.0, 20.971, 0.0], [0.0, 0.0, 17.0]], "empty": ["Mo 1.95 1.17 0.00", "S 0.56 2.29 1.57", "S 0.56 2.29 -1.57", "S -2.35 -3.32 1.53", "S -2.35 -3.32 -1.53", "S -4.81 -1.44 -1.61", "Mo -1.20 -1.83 0.00", "S -4.81 1.44 -1.61", "Mo -1.20 1.83 0.00", "S -2.35 3.32 1.53", "S -2.35 3.32 -1.53", "Mo -3.78 0.00 0.00", "S -1.87 0.00 1.51", "S -1.87 0.00 -1.51", "Mo 1.17 4.10 0.00", "S 3.65 1.44 1.61", "S 3.65 1.44 -1.61", "Mo 1.17 -4.10 0.00", "Mo 1.95 -1.17 0.00", "S 0.56 -2.29 1.58", "S 0.56 -2.29 -1.57", "S 3.65 -1.44 1.61", "S 3.65 -1.44 -1.61", "Mo 4.69 0.00 0.00"], "landing_from_above": ["Y 0.70 0.00 2.47", "Mo 1.83 1.22 -0.02", "S 0.53 2.47 1.62", "S 0.52 2.39 -1.58", "S -2.38 -3.42 1.58", "S -2.38 -3.37 -1.52", "S -4.77 -1.42 -1.55", "Mo -1.19 -1.97 0.04", "S -4.77 1.42 -1.55", "Mo -1.19 1.97 0.04", "S -2.38 3.42 1.58", "S -2.38 3.37 -1.52", "Mo -3.74 0.00 0.08", "S -1.77 0.00 1.62", "S -1.75 0.00 -1.35", "Mo 1.18 4.16 0.00", "S 3.57 1.45 1.61", "S 3.59 1.44 -1.58", "Mo 1.18 -4.16 0.00", "Mo 1.83 -1.22 -0.02", "S 0.53 -2.47 1.62", "S 0.52 -2.39 -1.58", "S 3.57 -1.45 1.61", "S 3.59 -1.44 -1.58", "Mo 4.63 0.00 0.04"], "top_of_the_path": ["Y 0.10 0.00 0.85", "Mo 2.25 1.26 0.03", "S 0.54 2.44 1.70", "S 0.46 2.20 -1.32", "S -2.53 -3.57 1.73", "S -2.46 -3.43 -1.51", "S -4.80 -1.44 -1.54", "Mo -1.52 -2.13 0.20", "S -4.80 1.44 -1.54", "Mo -1.52 2.13 0.20", "S -2.53 3.57 1.73", "S -2.46 3.43 -1.51", "Mo -3.89 0.00 0.15", "S -2.22 0.00 1.88", "S -1.84 0.00 -1.16", "Mo 1.17 4.12 0.05", "S 3.86 1.47 1.67", "S 3.80 1.44 -1.66", "Mo 1.17 -4.12 0.05", "Mo 2.25 -1.26 0.03", "S 0.54 -2.44 1.70", "S 0.46 -2.20 -1.32", "S 3.86 -1.47 1.67", "S 3.80 -1.44 -1.66", "Mo 4.84 0.00 0.01"]}, "run_times": ["relaxation with r²SCAN+rVV10 in our DFT code (3 atoms): 6 s on 8 vCPUs (AMD EPYC).", "starting structures, relaxed by the learned potential PET-MAD-S 1.6 (120 atoms): 82 s on 4 vCPUs (AMD EPYC).", "relaxation with r²SCAN+rVV10 in our DFT code (120 atoms): 46 s on 16 vCPUs (AMD EPYC).", "r²SCAN+rVV10 relaxations in our DFT code, with searches for lower electronic states, 6 runs (120 to 121 atoms): 256 to 1,436 s each on 16 vCPUs (AMD EPYC, Intel Xeon).", "a search for resting places and paths, by the learned potential PET-MAD-S 1.6 (121 atoms): 2,036 s on 8 vCPUs (Intel Xeon).", "r²SCAN+rVV10 climbing elastic band in our DFT code, with a search for lower electronic states at its top, 2 runs (121 atoms): 3,932 to 6,544 s each on 16 vCPUs (AMD EPYC, Intel Xeon).", "single points in our DFT code, with searches for lower electronic states, by r²SCAN+rVV10, rev-vdW-DF2, RPBE, 4 runs (1 to 121 atoms): 77 to 7,284 s each on 16 vCPUs (AMD EPYC, Intel Xeon).", "HSE06+rVV10 single point in our DFT code, started from r²SCAN+rVV10's, with searches for lower electronic states, 2 runs (121 atoms): 8,820 to 14,803 s each on 16 vCPUs (Intel Xeon).", "single points in our DFT code, with searches for lower electronic states, by r²SCAN+rVV10 (120 atoms): 2,061 s on 16 vCPUs (Intel Xeon).", "HSE06+rVV10 single point in our DFT code, started from r²SCAN+rVV10's, with searches for lower electronic states, 2 runs (1 to 120 atoms): 18 to 126 s each on one H200.", "r²SCAN+rVV10 relaxation of the solid metal in our DFT code (2 atoms): 39 s on 8 vCPUs (AMD EPYC)."]}